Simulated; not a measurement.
{"guest": "Al", "face": "Ir(111)", "about": "Al in place of Ir, from the face inwards. That bears on whether it gathers at the face of a growing film of Ir, or is buried in it. The face was cut from the crystal with a = 3.86 Å.", "method": "Plane-wave PAW DFT in VASP 6.6.1, with its usual datasets at 450 eV. rev-vdW-DF2 made the structures, from the proposals of the learned potential PET-MAD. RPBE, BEEF-vdW and r²SCAN+rVV10 are single points on those, with all lengths scaled to each one's own lattice. The face is an ideal one, in a small cell with no other defect, and energies are electronic unless they say otherwise. The slab is Ir54, 11.1 Å thick with its lowest 18 atoms held, in a cell of 0.58 nm² by 24.6 Å. Its k-mesh is 3×3 for structures and 4×4 shifted for energies, which are extrapolated from a Gaussian smearing of 0.2 eV, and have a dipole correction. The slab's runs have no spin, and each state was tested for a magnet from one start in rev-vdW-DF2. Against rev-vdW-DF2's, lengths are +0.7% in RPBE, +0.6% in BEEF-vdW, -0.4% in r²SCAN+rVV10. The guest is counted from solid Al, and the atom that it replaces from solid Ir.", "search": "One Ir atom was replaced in each of 3 of its planes. At each site, PET-MAD relaxed 32 starts up to 1.5 Å off the site, and DFT the lowest one or two that stayed within 2.4 Å of it and left the other atoms on theirs. Any structure in which whole planes of the film had slid was set aside, even if lower, since these values are for the unfaulted film. The guest may be lower between the atoms, on top of the face, or where a neighbour has filled the site, none of which is sought here, and nor is any barrier.", "known_errors": ["Our check against measurements, mostly quoted ones, had only lone atoms in pure metals, with no halogen and only two on a lattice site. It added the interstitials' zero-point energies. For the deepest H's energy against the enthalpy of solution in the bulk, in 14 cases (H), rev-vdW-DF2 was off by a mean 0.11 eV (24% of their mean size), and by 21% in the changes between them, which met our mark. The first figure is 42% in RPBE, 52% in BEEF-vdW and 23% in r²SCAN+rVV10. For the face's state against the deepest, beside the enthalpy of segregation, in 15 cases (C, S, Si and H), rev-vdW-DF2 was off by a mean 0.29 eV (23% of their mean size), and by 56% in the changes between them, which missed our mark. The first figure is 25% in RPBE, 25% in BEEF-vdW and 30% in r²SCAN+rVV10. Those on a lattice site were off by 0.70 eV (50%) and 0.75 eV (79%), against measurements that we had marked beforehand as weak.", "In random samples, the differences between a case's states and tops moved by a mean 0.01 eV (1% of their mean size) and at most 0.10 eV, in 174 cases, with two more k-points each way in rev-vdW-DF2. Lone atoms' formation energies then moved by a mean 0.01 eV (1% of their mean size) and at most 0.14 eV, in 171 cases. The Bader charges' grid wasn't tested.", "Our DFT code, a second code with its own datasets, differed on the energies between states and tops by a mean 0.02 eV (1% of their mean size) and at most 0.14 eV, in 122 cases, and in r²SCAN+rVV10 by a mean 0.02 eV (1% of their mean size) and at most 0.15 eV, in 122 cases. It didn't repeat the formation energies.", "On lattice sites, a larger slab moved those differences in rev-vdW-DF2 by a mean 0.11 eV (13% of their mean size) and at most 0.53 eV, in 18 cases, and the formation energies by a mean 0.09 eV (5% of their mean size) and at most 0.59 eV, in 20 cases.", "Between the atoms, a larger slab moved those differences in rev-vdW-DF2 by a mean 0.08 eV (4% of their mean size) and at most 0.37 eV, in 9 cases, and the formation energies by a mean 0.05 eV (4% of their mean size) and at most 0.20 eV, in 9 cases.", "With three times the starts, on the same potential, 1 of 119 states and 1 of 15 tops were new or over 0.05 eV lower."], "sites": [{"site_under_the_outermost_atoms_Å": 0.0, "the_guest_lies": "in the site", "formation_energy_eV": {"rev-vdW-DF2": -1.82, "RPBE": -1.69, "BEEF-vdW": -1.72, "r²SCAN+rVV10": -1.94, "range": "0.25 eV, 14% of their mean size", "signs": "agree"}, "energy_over_that_at_4.4_Å_eV": {"rev-vdW-DF2": -0.54, "RPBE": -0.37, "BEEF-vdW": -0.4, "r²SCAN+rVV10": -0.49, "range": "0.17 eV, 38% of their mean size", "signs": "agree"}, "in_rev-vdW-DF2": {"move_off_the_site_Å": 0.11, "height_over_the_clean_face's_outermost_atoms_Å": 0.11, "nearest_neighbours_Å": {"Ir": [2.75, 2.75, 2.75, 2.75, 2.75, 2.75, 2.77, 2.77, 2.77]}, "bader_charge_e": 1.79, "largest_move_of_a_film_atom_Å": 0.03, "it_and_its_neighbours_Å": "Al 0.00 0.00 0.11; Ir 2.75 -0.01 0.00; Ir -1.37 2.39 0.00; Ir 1.38 -2.38 0.00; Ir 1.37 2.39 0.00; Ir -1.38 -2.38 0.00; Ir -2.75 -0.01 0.00; Ir 1.35 0.78 -2.18; Ir 0.00 -1.56 -2.18; Ir -1.35 0.78 -2.18"}}, {"site_under_the_outermost_atoms_Å": 2.2, "the_guest_lies": "in the site", "formation_energy_eV": {"rev-vdW-DF2": -1.81, "RPBE": -1.85, "BEEF-vdW": -1.86, "r²SCAN+rVV10": -2.06, "range": "0.25 eV, 13% of their mean size", "signs": "agree"}, "energy_over_that_at_4.4_Å_eV": {"rev-vdW-DF2": -0.53, "RPBE": -0.53, "BEEF-vdW": -0.54, "r²SCAN+rVV10": -0.61, "range": "0.08 eV, 14% of their mean size", "signs": "agree"}, "in_rev-vdW-DF2": {"move_off_the_site_Å": 0.02, "height_over_the_clean_face's_outermost_atoms_Å": -2.16, "nearest_neighbours_Å": {"Ir": [2.65, 2.65, 2.65, 2.7, 2.71, 2.71, 2.71, 2.71, 2.71, 2.73, 2.73, 2.74]}, "bader_charge_e": 2.19, "largest_move_of_a_film_atom_Å": 0.04, "it_and_its_neighbours_Å": "Al 0.00 0.00 -2.16; Ir 1.34 -0.77 -0.01; Ir 0.00 1.54 -0.01; Ir -1.34 -0.77 -0.01; Ir -2.70 0.00 -2.18; Ir -1.35 -2.34 -2.18; Ir -1.35 2.34 -2.18; Ir 1.35 2.34 -2.18; Ir 1.35 -2.34 -2.19; Ir 2.71 0.00 -2.18; Ir -1.36 0.79 -4.40; Ir 0.00 -1.57 -4.40; Ir 1.36 0.79 -4.40"}}, {"site_under_the_outermost_atoms_Å": 4.4, "the_guest_lies": "in the site", "formation_energy_eV": {"rev-vdW-DF2": -1.28, "RPBE": -1.32, "BEEF-vdW": -1.32, "r²SCAN+rVV10": -1.45, "range": "0.17 eV, 13% of their mean size", "signs": "agree"}, "in_rev-vdW-DF2": {"move_off_the_site_Å": 0.01, "height_over_the_clean_face's_outermost_atoms_Å": -4.41, "nearest_neighbours_Å": {"Ir": [2.71, 2.71, 2.71, 2.71, 2.72, 2.72, 2.72, 2.72, 2.73, 2.73, 2.73, 2.73]}, "bader_charge_e": 2.15, "largest_move_of_a_film_atom_Å": 0.03, "it_and_its_neighbours_Å": "Al 0.00 0.00 -4.41; Ir 2.71 0.00 -4.40; Ir 1.36 -2.35 -4.40; Ir 1.35 2.35 -4.40; Ir -1.36 -2.35 -4.40; Ir -1.36 2.35 -4.40; Ir -2.72 0.00 -4.40; Ir 1.36 0.79 -6.63; Ir 0.00 -1.57 -6.63; Ir -1.36 0.79 -6.63; Ir 0.00 1.56 -2.17; Ir 1.35 -0.78 -2.17; Ir -1.35 -0.78 -2.17"}}], "run_times": ["rev-vdW-DF2 single points on a crystal at several volumes in VASP, 2 runs (1 atoms): 359 to 364 s each on 16 vCPUs (AMD EPYC).", "RPBE single points on a crystal at several volumes in VASP, 2 runs (1 atoms): 19 to 35 s each on 16 vCPUs (AMD EPYC).", "BEEF-vdW single points on a crystal at several volumes in VASP, 2 runs (1 atoms): 226 to 347 s each on 16 vCPUs (AMD EPYC, Intel Xeon).", "r²SCAN+rVV10 single points on a crystal at several volumes in VASP, 2 runs (1 atoms): 80 to 100 s each on 16 vCPUs (AMD EPYC).", "a search with the learned potential PET-MAD, 4 runs (54 atoms): 44 to 55 s each on 16 vCPUs (AMD EPYC).", "rev-vdW-DF2 relaxation of a slab in VASP, with the learned potential PET-MAD choosing the steps, 5 runs (54 atoms): 663 to 1,068 s each on 16 vCPUs (AMD EPYC).", "rev-vdW-DF2 single point on a slab in VASP, with Bader's charges by critic2, 4 runs (54 atoms): 395 to 612 s each on 16 vCPUs (AMD EPYC, Intel Xeon).", "RPBE, BEEF-vdW and r²SCAN+rVV10 single points on a slab in VASP, 4 runs (54 atoms): 1,886 to 3,507 s each on 16 vCPUs (AMD EPYC).", "rev-vdW-DF2 test for spin in VASP, 4 runs (54 atoms): 983 to 1,639 s each on 16 vCPUs (AMD EPYC, Intel Xeon)."]}